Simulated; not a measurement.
{"formula": "SbOF", "space_group": "Pnma", "property": "refractive index and optical absorption", "method": {"name": "r²SCAN+rVV10 by independent particles, moved to HSE06's gap, without excitons, local fields, phonons or spin–orbit coupling", "program": "dft", "known_error": "In our tests on 54 crystals with direct gaps over 1.2 eV, it missed the refractive index measured below the gap by 3% on average, while Abbe numbers were about a quarter too high, and absorption near the edge was often only half the measured."}, "notes": ["Local fields would lower the index and the absorption most for light polarised perpendicular to its chains. If p, d or f levels of Sb form a band edge, spin–orbit coupling mixes them, which can brighten a weak or forbidden transition, though not one that parity forbids, and can shrink the spread between polarisations.", "Coordinates of k are in the reciprocal axes of the conventional cell.", "The remaining notes are on the crystal's structure and ground state.", "The gap in r²SCAN+rVV10 is typically 20 to 30% too narrow, by our tests."], "structure": {"cell": {"a": 8.86, "b": 4.074, "c": 5.361}, "sites": [["Sb", "4c", 0.0718, 0.25, 0.2188], ["O", "4c", 0.4426, 0.25, 0.5891], ["F", "4c", 0.2666, 0.25, 0.0428]], "relaxed_in": "r²SCAN+rVV10", "starting_structure": "a measured one from the Crystallography Open Database"}, "values": {"refractive_index_at_long_wavelengths": 1.97, "electronic_permittivity": 3.86, "refractive_index_at_589_nm": 2.02, "refractive_index_at_589_nm_by_polarisation": {"along a": 1.94, "along b": 2.17, "along c": 1.94}, "birefringence_at_long_wavelengths": 0.205, "birefringence_at_589_nm": 0.232, "abbe_number": 25, "onset_of_direct_absorption_at_1_per_μm_eV": 4.62, "onset_above_band_gap_eV": 0.44, "onset_of_direct_absorption_at_10_per_μm_eV": 5.14, "direct_absorption_at_589_nm_per_μm": 0, "efficiency_of_an_ideal_solar_cell_0.5_μm_thick_by_direct_absorption_percent": 0.0}, "ground_state": {"method": "r²SCAN+rVV10", "program": "dft", "energy_above_hull_meV_per_atom": 0, "magnetic_order": "none"}, "notes_on_the_results": {"notes": ["Every transition is moved up by 0.68 eV, which makes the least direct gap 4.54 eV, as in HSE06. The band gap in HSE06 is 4.18 eV, and without phonons nothing is absorbed between the two.", "The transition across r²SCAN+rVV10's least direct gap, at a point near k = (0.26, 0, 0), is weak: its Kane energy 2|p|²/m is 0.57 eV, as a mean over polarisations (0.00 along a, 0.00 along b and 1.7 along c). The first transition at that point whose mean Kane energy is 1 eV or more lies 2.32 eV higher.", "Some polarisation reaches 1 per μm at 4.54 eV, and at 5.00 eV all of them do, a spread of 0.46 eV. By axis, it is first reached at 4.69 eV along a, 5.00 eV along b and 4.54 eV along c.", "Up to 12 eV, the mean ε₂, smoothed, has peaks of 5.6 at 6.0 eV, 5.7 at 7.5 eV and 3.7 at 9.6 eV.", "The onsets share the error of HSE06's gap. In our tests on crystals other than halides to which it gave 4 to 6 eV, HSE06 missed 14 measured band gaps by 0.4 eV on average, nearly always too narrow, and 28 edges of absorption by as much, either way."]}, "run_times": {"this_property": ["HSE06 single point with band energies (12 atoms, 32 k-points, bands at 3 k-points): 19 s on 16 vCPUs (AMD EPYC).", "r²SCAN+rVV10 single point with independent-particle optics, 2 runs (12 atoms, 80 k-points): 25 s (1 k-point for the optics, 23 empty bands) and 4.3 min (41 empty bands) on 4 vCPUs (AMD EPYC).", "Together these used 24 vCPU-minutes."]}}